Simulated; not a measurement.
{"formula": "SrCaYBiO6", "space_group": "P-1", "property": "Bader charges", "method": {"name": "r²SCAN, with Bader's analysis of the density", "program": "our DFT code", "known_error": "In our tests on over 100 crystals, our DFT code's and VASP's mean charges of an element differed by 0.01 e in the median, and by about 0.3 e at most, in perchlorates, where our DFT code's match a calculation with all the electrons."}, "notes": ["A Bader charge is not an oxidation state: in a salt it's usually smaller, and in an alloy it also counts how the atoms share the space.", "Our own script averages the atoms' charges, and gives any maximum of the density on a bond between two like atoms of a non-metal or metalloid to those atoms.", "The values leave out spin–orbit coupling.", "The remaining notes are on the crystal's structure and ground state.", "The gap in r²SCAN is typically 20 to 30% too narrow, by our tests."], "caution": "The crystal's structure or ground state is in some doubt; see the notes after the results.", "structure": {"cell": {"a": 5.788, "b": 5.964, "c": 8.309, "alpha": 90.01, "beta": 89.86, "gamma": 89.89}, "sites": [["Sr", "2i", 0.0106, 0.5501, 0.2491], ["Ca", "2i", 0.4864, 0.0485, 0.2502], ["Y", "1a", 0, 0, 0], ["Y", "1h", 0.5, 0.5, 0.5], ["Bi", "1b", 0, 0, 0.5], ["Bi", "1e", 0.5, 0.5, 0], ["O", "2i", 0.1164, 0.0294, 0.7406], ["O", "2i", 0.1903, 0.2895, 0.4474], ["O", "2i", 0.2052, 0.3071, 0.045], ["O", "2i", 0.294, 0.8091, 0.4384], ["O", "2i", 0.3154, 0.7948, 0.063], ["O", "2i", 0.4062, 0.5585, 0.7589]], "relaxed_in": "r²SCAN", "starting_structure": "a calculated one from the Materials Project"}, "values": {"mean_charges_e": {"Sr": 1.61, "Ca": 1.62, "Y": 2.22, "Bi": 2.6, "O": -1.34}, "mean_basin_volumes_Å3": {"Sr": 16.3, "Ca": 12.6, "Y": 12.2, "Bi": 12.3, "O": 15.0}}, "ground_state": {"method": "r²SCAN", "program": "our DFT code", "energy_above_hull_meV_per_atom": 3, "magnetic_order": "none"}, "notes_on_the_results": {"notes": ["The remaining notes are on the crystal's structure and ground state.", "Learned potentials relaxed some other structures of this formula and put them higher, and DFT didn't calculate them, so one may still be lower."]}, "run_times": {"this_property": ["Our DFT code, r²SCAN single point with Bader charges (20 atoms, 140 k-points): 15 s on 16 vCPUs (AMD EPYC)."]}}